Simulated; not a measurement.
{"formula": "CuMg30VO32", "space_group": "Pmmm", "property": "band gap", "method": {"name": "HSE06, without phonons or spin–orbit coupling", "program": "dft", "known_error": "In our tests on seven magnetic oxides of Ti or V, HSE06's gap was 0.9 to 2.2 eV wider than the measured one."}, "notes": ["Whether the gap is direct is left open, since the calculated cell is nearly 32 copies of a smaller one, whose bands it folds together.", "HSE06 can hold up moments and open a false gap in a compound that is really a metal, as many with one d electron or a mixed valence are.", "The remaining notes are on the crystal's structure and ground state.", "r²SCAN binds monovalent Cu in oxides too weakly against divalent Cu and the metal, by about 0.1 eV for each Cu atom in our test against measurement. So it makes Cu₂O unstable against CuO and Cu, though the real one is stable.", "r²SCAN+U can choose the wrong magnetic order, or give one to a crystal that really has none.", "With a U, an order of the d orbitals can distort a crystal far more than it really does."], "caution": "The crystal's structure or ground state is in some doubt; see the notes after the results.", "structure": {"cell": {"a": 8.412, "b": 8.428, "c": 8.436}, "sites": [["Cu", "1a", 0, 0, 0], ["Mg", "1b", 0.5, 0, 0], ["Mg", "1d", 0.5, 0, 0.5], ["Mg", "1e", 0, 0.5, 0], ["Mg", "1f", 0.5, 0.5, 0], ["Mg", "1g", 0, 0.5, 0.5], ["Mg", "1h", 0.5, 0.5, 0.5], ["Mg", "4u", 0, 0.2502, 0.2461], ["Mg", "4v", 0.5, 0.25, 0.249], ["Mg", "4w", 0.2501, 0, 0.2447], ["Mg", "4x", 0.2498, 0.5, 0.2488], ["Mg", "4y", 0.2481, 0.2484, 0], ["Mg", "4z", 0.2503, 0.2518, 0.5], ["V", "1c", 0, 0, 0.5], ["O", "2i", 0.261, 0, 0], ["O", "2j", 0.2444, 0, 0.5], ["O", "2k", 0.2515, 0.5, 0], ["O", "2l", 0.2502, 0.5, 0.5], ["O", "2m", 0, 0.2608, 0], ["O", "2n", 0, 0.2501, 0.5], ["O", "2o", 0.5, 0.2512, 0], ["O", "2p", 0.5, 0.2489, 0.5], ["O", "2q", 0, 0, 0.2676], ["O", "2r", 0, 0.5, 0.2524], ["O", "2s", 0.5, 0, 0.2536], ["O", "2t", 0.5, 0.5, 0.2512], ["O", "8A", 0.2494, 0.249, 0.2505]], "relaxed_in": "r²SCAN+U (U = 1 eV on V)", "starting_structure": "a calculated one from the Materials Project"}, "values": {"band_gap_eV": 2.13, "gap_type": null, "least_direct_gap_eV": null, "sizes_of_the_largest_moments_within_atomic_spheres_μB": {"V": 1.51}}, "ground_state": {"method": "r²SCAN+U", "program": "dft", "energy_above_hull_meV_per_atom": 30, "band_gap_eV": 0.21, "magnetic_order": "ferromagnetic", "kind_of_order_is_decided_in_this_method": false}, "notes_on_the_results": {"notes": ["The remaining notes are on the crystal's structure and ground state.", "The crystal's structure is within 0.1 Å of space group P4/mmm.", "The crystal's relaxation began in space group P4/mmm with 64 atoms in the primitive cell, and didn't keep that symmetry.", "The magnetic order is undecided, since the lowest states are too close to rank with confidence. The spins lie 8.4 Å or more apart and hardly couple, so they would be paramagnetic at all but the lowest temperatures."]}, "run_times": {"this_property": ["HSE06 single point with band energies, 2 runs (64 atoms, 8 k-points, bands at 4 k-points, spin-polarised): 38 to 52 s each on 32 vCPUs."]}}